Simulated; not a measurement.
{"material": "amorphous Ta₆₃Zr₂₆La₁₁ oxide", "family": "optical oxide films and glasses", "design": {"base": "Ta", "second": "La", "second_percent": 11, "third": "Zr", "third_percent": 26, "fourth": null, "fourth_percent": 0}, "nominal_atomic_percent": {"La": 3.37, "O": 69.33, "Ta": 19.33, "Zr": 7.98}, "method": "One cell of this glass, which learned potentials quenched from the melt and DFT then relaxed. One cell's values scatter about the glass's. Springs kept the hot anions from pairing. So fast a quench leaves more disorder than a real glass has, and the composition may really crystallise or unmix. VASP then calculated the cells in r²SCAN+rVV10 at one k-point, without spin. A cell counts as relaxed if no force is over 0.15 eV/Å. A learned potential proposes how the ions follow a strain or a field, and directions in which it slides are pinned. That can leave one cell's modulus a fifth too high. The moduli are Voigt's averages, an upper bound. Neighbours are counted within 1.32 times the cation's usual distance to its three nearest anions, and their means are over the cations. The mean bond length averages each kind of bond's median. The formation energy is from the elements' crystals and molecules, whose runs had their own cutoff and k-meshes, with no correction. The electrons' responses are plain r²SCAN's. The spectrum is of independent electrons on a finer mesh, with the empty bands raised by HSE06's shift. Tauc's line is fitted where α is 30,000 to 200,000 per cm, and no gap is given where it ends well below the cells' lowest transitions. The index is at 633 nm, from ε∞ in a finite field, with that spectrum's dispersion.", "check_against_measurements": {"summary": "Against measurements on dense films and bulk glasses of oxides and oxynitrides, this method's mean error, and its root-mean-square error in a change, were: density 1% low and 5% (45 cases); Young's modulus 18% low and 21% (29 cases); index 1% high and 3% (34 cases); dielectric constant κ 3% low and 37% (76 cases); Tauc gap 13% low and 23% (31 cases, and 1 with no value). Over amorphous materials of all sorts, they were 1% high and 2% for 50 bond lengths, and 1% high and 13% for 53 coordination numbers. No formation energy or thermal conductivity was compared.", "properties": {"density": {"bar": "met", "least_change_taken_as_resolved": "12%"}, "Young's modulus": {"bar": "missed, with an error in a change of 21% (23% among films), against a bar of 11% and 64% for predicting no change", "least_change_taken_as_resolved": "26%"}, "refractive index": {"bar": "missed, with an error in a change of 4.1% among films, against a bar of 3.5% and 19% for predicting no change", "least_change_taken_as_resolved": "7%"}, "dielectric constant κ": {"bar": "missed, with an error in a change of 37% (45% among films), against a bar of 15% and 90% for predicting no change", "least_change_taken_as_resolved": "57%"}, "Tauc gap": {"bar": "missed, with an error in a change of 23%, against a bar of 9% and 39% for predicting no change", "least_change_taken_as_resolved": "26%"}, "mean bond length": {"bar": "missed, with an error in a change of 2.7% among films, against a bar of 2% and 22% for predicting no change", "least_change_taken_as_resolved": "4%"}, "mean coordination number": {"bar": "missed, with an error in a change of 13% (15% among films), against a bar of 10% and 69% for predicting no change", "least_change_taken_as_resolved": "17%"}}}, "atoms_in_the_cell": {"La": 4, "O": 72, "Ta": 20, "Zr": 8}, "density_g_per_cm3": 6.867, "youngs_modulus_gpa": 99.821, "mean_coordination": 6.219, "mean_bond_length_angstrom": 2.106, "formation_energy_ev_per_atom": -3.261, "bulk_modulus_gpa": 77.981, "shear_modulus_gpa": 38.791, "failures": [], "structure_from_the_learned_potential": {"cubic_cell_side_angstrom": 11.41, "positions_angstrom": {"La": [[0.196, 6.17, 2.736], [7.292, 1.585, 9.184], [7.502, 7.478, 4.989], [7.849, 6.689, 1.493]], "O": [[5.383, 6.389, 5.802], [7.02, 9.96, 9.555], [0.051, 10.464, 4.255], [3.605, 6.515, 1.916], [8.339, 4.912, 8.808], [1.161, 11.077, 1.144], [10.416, 9.702, 0.14], [5.473, 5.291, 7.98], [6.112, 9.697, 4.445], [4.735, 2.61, 1.801], [4.707, 10.68, 6.221], [3.52, 1.203, 10.956], [1.063, 8.8, 6.735], [2.094, 6.891, 9.69], [1.831, 4.839, 11.117], [10.944, 3.589, 9.656], [10.926, 3.895, 3.42], [5.82, 7.222, 9.395], [6.378, 8.501, 7.021], [10.535, 6.071, 9.458], [2.897, 10.226, 4.156], [7.516, 3.218, 4.802], [2.768, 0.92, 8.175], [5.885, 3.253, 9.779], [6.616, 1.189, 0.336], [4.491, 5.404, 10.917], [0.334, 7.831, 4.59], [2.504, 3.179, 5.506], [7.245, 2.742, 7.117], [10.774, 10.668, 6.977], [8.276, 11.0, 1.63], [10.417, 1.264, 1.213], [4.584, 9.45, 8.723], [7.775, 0.593, 4.421], [10.137, 7.533, 1.786], [9.441, 1.558, 7.666], [9.72, 7.664, 6.377], [4.734, 2.971, 7.053], [4.714, 10.566, 11.135], [2.218, 9.97, 9.402], [3.456, 0.562, 2.476], [4.587, 1.359, 4.699], [7.868, 5.546, 6.292], [7.415, 0.076, 7.002], [10.575, 4.373, 6.526], [7.864, 8.597, 2.872], [6.606, 8.729, 0.511], [8.785, 5.508, 3.505], [5.996, 6.393, 3.184], [8.662, 2.794, 10.884], [9.043, 0.272, 10.66], [1.46, 1.813, 3.725], [8.976, 9.675, 4.819], [7.44, 5.189, 11.156], [8.76, 7.852, 10.823], [5.276, 0.424, 8.688], [11.334, 8.556, 9.416], [10.053, 5.424, 0.474], [0.744, 1.942, 6.833], [9.852, 2.304, 5.048], [3.122, 6.993, 4.631], [0.863, 6.395, 7.528], [1.049, 5.384, 5.055], [5.784, 11.173, 2.532], [3.836, 8.044, 11.152], [2.349, 3.914, 8.295], [1.167, 7.162, 0.791], [2.856, 4.499, 3.07], [0.228, 0.573, 9.677], [3.228, 7.46, 7.272], [8.372, 2.839, 2.175], [4.897, 4.163, 4.485]], "Ta": [[6.003, 5.047, 9.929], [1.509, 8.37, 8.606], [11.132, 11.401, 0.027], [2.992, 2.581, 7.227], [5.963, 10.372, 7.506], [2.873, 6.397, 0.192], [10.683, 9.272, 5.529], [4.78, 0.939, 1.055], [9.028, 3.698, 3.687], [4.248, 5.833, 3.621], [5.372, 8.823, 10.512], [8.48, 1.46, 0.839], [4.6, 10.987, 4.202], [8.233, 1.657, 5.922], [3.624, 11.297, 9.556], [9.428, 4.526, 10.341], [1.611, 7.008, 5.824], [11.107, 0.831, 7.868], [5.061, 7.152, 7.519], [7.57, 10.362, 3.355]], "Zr": [[3.465, 2.679, 3.53], [9.606, 5.826, 7.357], [1.482, 11.333, 3.161], [10.702, 7.505, 11.235], [0.422, 3.394, 5.211], [1.013, 5.008, 9.313], [8.259, 9.735, 11.134], [6.138, 4.285, 6.157]]}}, "structure_relaxed_by_dft": {"cubic_cell_side_angstrom": 11.356, "positions_angstrom": {"La": [[0.21, 6.125, 2.724], [7.272, 1.516, 9.154], [7.461, 7.458, 4.976], [7.825, 6.659, 1.509]], "O": [[5.316, 6.348, 5.759], [6.989, 9.925, 9.5], [0.014, 10.437, 4.235], [3.645, 6.48, 1.895], [8.226, 4.977, 8.828], [1.19, 10.998, 1.113], [10.386, 9.632, 0.133], [5.452, 5.263, 7.94], [6.037, 9.624, 4.384], [4.748, 2.628, 1.793], [4.659, 10.625, 6.173], [3.462, 1.231, 10.908], [1.056, 8.783, 6.703], [2.087, 6.818, 9.646], [1.858, 4.747, 11.059], [10.876, 3.547, 9.59], [10.876, 3.878, 3.365], [5.828, 7.18, 9.363], [6.358, 8.454, 6.99], [10.486, 6.018, 9.43], [2.832, 10.156, 4.112], [7.47, 3.201, 4.783], [2.702, 0.875, 8.108], [5.872, 3.213, 9.722], [6.589, 1.165, 0.309], [4.524, 5.382, 10.846], [0.282, 7.8, 4.576], [2.517, 3.194, 5.453], [7.229, 2.749, 7.119], [10.73, 10.642, 6.967], [8.245, 10.947, 1.619], [10.376, 1.236, 1.249], [4.555, 9.362, 8.663], [7.728, 0.601, 4.394], [10.102, 7.523, 1.768], [9.41, 1.566, 7.634], [9.66, 7.658, 6.384], [4.731, 2.93, 7.002], [4.679, 10.529, 11.081], [2.202, 9.887, 9.421], [3.423, 0.576, 2.454], [4.53, 1.358, 4.687], [7.819, 5.524, 6.285], [7.376, 0.086, 6.976], [10.503, 4.362, 6.483], [7.872, 8.557, 2.872], [6.59, 8.695, 0.521], [8.757, 5.529, 3.533], [5.991, 6.397, 3.175], [8.645, 2.749, 10.817], [9.039, 0.258, 10.612], [1.436, 1.833, 3.692], [8.893, 9.653, 4.827], [7.441, 5.082, 11.178], [8.719, 7.78, 10.755], [5.216, 0.405, 8.646], [11.25, 8.505, 9.337], [10.043, 5.38, 0.508], [0.763, 1.962, 6.768], [9.81, 2.296, 5.004], [3.079, 7.008, 4.579], [0.831, 6.372, 7.501], [1.046, 5.359, 5.029], [5.744, 11.145, 2.51], [3.816, 8.0, 11.105], [2.38, 3.893, 8.231], [1.184, 7.098, 0.788], [2.81, 4.518, 3.06], [0.279, 0.602, 9.645], [3.187, 7.404, 7.233], [8.315, 2.86, 2.158], [4.881, 4.137, 4.43]], "Ta": [[6.055, 5.001, 9.864], [1.5, 8.307, 8.565], [11.093, 11.347, 0.019], [2.98, 2.542, 7.157], [5.916, 10.319, 7.463], [2.896, 6.319, 0.176], [10.614, 9.257, 5.53], [4.759, 0.954, 1.037], [8.986, 3.705, 3.681], [4.244, 5.835, 3.623], [5.349, 8.783, 10.465], [8.453, 1.462, 0.86], [4.531, 10.937, 4.163], [8.201, 1.656, 5.912], [3.56, 11.257, 9.534], [9.369, 4.517, 10.326], [1.589, 6.994, 5.795], [11.092, 0.865, 7.845], [5.03, 7.122, 7.497], [7.516, 10.32, 3.341]], "Zr": [[3.443, 2.693, 3.486], [9.556, 5.823, 7.337], [1.439, 11.291, 3.126], [10.679, 7.471, 11.184], [0.436, 3.382, 5.154], [1.02, 4.931, 9.267], [8.243, 9.676, 11.074], [6.104, 4.251, 6.128]]}}, "run_times": ["melt and quench on the learned potential PET-MAD-S 1.6 (with VASP's single points, to correct its pressure), 6 runs (98 to 104 atoms): 7,179 to 8,674 s each on 4 vCPUs (AMD EPYC).", "r²SCAN+rVV10 relaxation in VASP, 6 runs (98 to 104 atoms): 604 to 3,086 s each on 16 vCPUs (AMD EPYC, Intel Xeon).", "r²SCAN response to a field in VASP, 4 runs (98 to 104 atoms): 2,945 to 4,206 s each on 16 vCPUs (AMD EPYC).", "r²SCAN+rVV10 force constants in VASP, 4 runs (98 to 104 atoms): 832 to 1,490 s each on 16 vCPUs (AMD EPYC).", "r²SCAN+rVV10 elastic constants in VASP, 5 runs (98 to 104 atoms): 1,104 to 1,936 s each on 16 vCPUs (AMD EPYC, Intel Xeon).", "HSE06 levels in VASP, 4 runs (98 to 104 atoms): 356 to 508 s each on 16 vCPUs (AMD EPYC, Intel Xeon).", "r²SCAN optical spectrum in VASP, 4 runs (98 to 104 atoms): 1,072 to 1,788 s each on 16 vCPUs (AMD EPYC).", "r²SCAN+rVV10 elastic constants in VASP, with no result: 1,376 s on 16 vCPUs (AMD EPYC)."]}